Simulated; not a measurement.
{"formula": "Ba2Pb3O8", "space_group": "C2/m", "property": "effective masses", "method": {"name": "r²SCAN without spin–orbit coupling or phonons, as the bare bands' conductivity masses, averaged over each edge's carriers at 300 K", "program": "The DFT code and BoltzTraP2 26.3.1", "known_error": "We have no test on bands as narrow as its holes', whose masses depend strongly on the functional, and whose real carriers often hop as small polarons, while in our tests the electrons' masses of 12 semiconductors were 8% off HSE06's."}, "notes": ["A carrier's mass is the harmonic mean over directions.", "The distance to the next band is the least at one k-point, among the states within 0.1 eV of the edge.", "Spin–orbit coupling on its heavy atoms can change the masses markedly.", "Coordinates of k are in the reciprocal axes of the conventional cell.", "The remaining notes are on the crystal's structure and ground state.", "The gap in r²SCAN is typically 20 to 30% too narrow, by our tests."], "structure": {"cell": {"a": 12.706, "b": 6.807, "c": 5.705, "beta": 110.6}, "sites": [["Ba", "4i", 0.2824, 0, 0.8349], ["Pb", "2a", 0, 0, 0], ["Pb", "4h", 0, 0.2601, 0.5], ["O", "4i", 0.0961, 0, 0.408], ["O", "4i", 0.3917, 0, 0.5236], ["O", "8j", 0.1002, 0.2168, 0.8908]], "relaxed_in": "r²SCAN", "starting_structure": "a calculated one from the Alexandria database"}, "values": {"electron_mass_mₑ": 0.43, "electron_masses_by_direction_mₑ": {"along b": 0.36, "at 6° from c": 0.44, "at 6° from the normal to the bc plane": 0.51}, "electron_density_of_states_mass_mₑ": 0.42, "effective_density_of_conduction_states_at_300_K_per_cm3": 6.9e+18, "conduction_bottom_at": "Γ", "distance_to_the_next_conduction_band_eV": 2.33, "hole_mass_mₑ": 3.1, "hole_masses_by_direction_mₑ": {"along b": 1.5, "along c": 3.5, "normal to the bc plane": 38}, "hole_density_of_states_mass_mₑ": 5.7, "effective_density_of_valence_states_at_300_K_per_cm3": 3.4e+20, "valence_top_at": "near k = (0, 0.52, 0)", "distance_to_the_next_valence_band_eV": 0.14}, "ground_state": {"method": "r²SCAN", "program": "dft", "energy_above_hull_meV_per_atom": 2, "magnetic_order": "none"}, "run_times": {"this_property": ["r²SCAN single point with band energies, 5 runs (13 atoms, 48 k-points): from 5 s (bands at 72 k-points) to 21 s (bands at 320 k-points) on 16 vCPUs, summing to 68 s.", "r²SCAN single point with band energies (13 atoms, 48 k-points, bands at 5 k-points): 14 s on 4 vCPUs (Intel Xeon).", "BoltzTraP2, band interpolation and Boltzmann transport (13 atoms, 7 bands, 587 irreducible k-points): 25 s on 4 vCPUs (AMD EPYC).", "Together these used 21 vCPU-minutes."]}}